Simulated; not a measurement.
{"formula": "ScVO4", "space_group": "I4_1/amd", "property": "point defect", "of": {"defect": "interstitial V"}, "method": {"name": "HSE06 supercell at one k-point, with the atoms relaxed from where r²SCAN left them after a search in PBEsol, and corrected for its size, with r²SCAN's changes of energy in a larger supercell of 192 atoms", "program": "VASP 6.6.1, with our DFT code for the band gap and the permittivities, and pydefect 0.10.1 for the correction", "known_error": "This sort of defect wasn't checked systematically, but donors' levels deeper than 0.1 eV were 0.3 eV from measured ones on average, and anion vacancies' 0.5 eV; those tests had no larger supercell and no relaxation in the hybrid."}, "notes": ["Charges from +5 to +1 were calculated, in a supercell of 72 atoms whose images lie 9.6 Å apart. There, at one mean-value k-point, away from Γ, VASP relaxed 34 defect structures with PBEsol, and then, with r²SCAN, the best at each charge that the defect held. A relaxation stops, often at its first step in the second functional, once it is predicted to gain under 4 meV more in the first or 8 meV in the second, and that gain is counted. One that runs out of steps may have up to 50 meV left. The size correction (after Kumagai and Oba) uses a static permittivity of 13 to 28 by axis.", "Only its likeliest places were calculated, so a lower one may have been missed. Only the nearest neighbours are listed, so longer bonds may be left out.", "The remaining notes are on the crystal's structure and ground state.", "In our tests on thirteen oxides of pentavalent V, the gap in r²SCAN was from 13% narrower than the measured one to 30% wider, and more often wider."], "caution": "Some of these results are doubtful; see the notes after them.", "values": {"host_band_gap_eV": 4.24, "stable_charges": [5, 4, 3, 2, 1, 0], "further_charges_may_be_stable": true, "transition_levels": [{"charges": "+5/+4", "above_valence_band_eV": 1.12, "below_conduction_band_eV": 3.12}, {"charges": "+4/+3", "above_valence_band_eV": 1.27, "below_conduction_band_eV": 2.97}, {"charges": "+3/+2", "above_valence_band_eV": 2.46, "below_conduction_band_eV": 1.78}, {"charges": "+2/+1", "above_valence_band_eV": 2.82, "below_conduction_band_eV": 1.42}, {"charges": "+1/0", "above_valence_band_eV": null, "below_conduction_band_eV": null}], "capture_of_a_carrier": {"charge_before": 2, "captures": "hole", "zero_phonon_line_eV": 2.46, "relaxation_energy_eV": 0.72, "mean_phonon_energy_meV": 79, "huang_rhys_factor": 9.1, "classical_barrier_to_nonradiative_capture_eV": 1.06, "emission_peak_if_radiative_eV": 1.74, "emission_width_at_300_K_eV": 0.59}}, "structure": {"origin_choice": 2, "cell": {"a": 6.781, "c": 6.116}, "sites": [["Sc", "4a", 0, 0.75, 0.125], ["V", "4b", 0, 0.25, 0.375], ["O", "16h", 0, 0.0571, 0.197]], "relaxed_in": "r²SCAN", "starting_structure": "a measured one from the Crystallography Open Database"}, "ground_state": {"method": "r²SCAN", "program": "our DFT code", "energy_above_hull_meV_per_atom": 0, "magnetic_order": "none"}, "notes_on_the_results": {"notes": ["VASP then relaxed the perfect cell and five of the defect's structures in HSE06, on the same lattice. The perfect cell's atoms moved by up to 0.01 Å, which gained 0.13 eV, and the defect's structures were given the same moves beforehand. The valence-band top is the perfect cell's highest level, moved by r²SCAN's step from its k-point to the true top. The gap of 4.24 eV is HSE06's by our DFT code on r²SCAN's structure, plus the 0.08 eV by which relaxing widened it at the cell's k-point.", "With r²SCAN, VASP also relaxed the states that are stable or nearly so in a larger supercell, of 192 atoms whose images lie 13.6 Å apart, and corrected them likewise. That changed their energies by +0.33 eV at +5, +0.11 eV at +4, +0.06 eV at +3, +0.01 eV at +2 and −0.04 eV at +1. HSE06 wasn't run in that cell, and its energies at those charges are given the same changes.", "As the Fermi level rises through the gap, the defect's charge goes from +5 to +4, then +3, then +2, then +1, then 0. (+5/+4) lies 1.12 eV above the valence-band top and 3.12 eV below the conduction-band bottom. (+4/+3) lies 1.27 eV above the valence-band top and 2.97 eV below the conduction-band bottom. (+3/+2) lies 2.46 eV above the valence-band top and 1.78 eV below the conduction-band bottom. (+2/+1) lies 2.82 eV above the valence-band top and 1.42 eV below the conduction-band bottom. (+1/0) isn't settled: at a charge of 0, a further electron may well be held like the one before it, but this method can't show by how much. It isn't known whether the defect can turn negative.", "Counting from the valence-band top, the study from r²SCAN's energies, in HSE06's gap of 4.16 eV on r²SCAN's structure, has (+5/+4) at 1.40 eV; (+4/+3) at 1.47 eV; (+3/+2) at 2.31 eV; (+2/+1) at 3.26 eV; (+1/0) not settled.", "At a charge of +3, with two unpaired electrons and 88% of the atoms' spin on one V, it has 6 O at 1.98 Å. At a charge of +2, with three unpaired electrons and 75% of the atoms' spin on one V, it has 6 O at 1.97 to 2.04 Å. At a charge of +4, with one unpaired electron and 87% of the atoms' spin on one V, it has 5 O at 1.64 to 1.99 Å, and one V atom has moved 1.3 Å away from it. At a charge of +1, with two unpaired electrons and 94% of the atoms' spin on three V, it has 6 O at 1.94 to 2.08 Å. At a charge of +5, it has 5 O at 1.62 to 1.90 Å, and one V atom has moved 1.3 Å away from it.", "The defect's own relaxation in HSE06 gained 0.04 eV at +5, 0.05 eV at +4, 0.05 eV at +3, 0.02 eV at +2 and 0.27 eV at +1.", "At a charge of +2 the defect can capture a hole from the valence-band top, which frees 2.46 eV. The atoms then move, by 1.3 amu^½ Å in mass-weighted distance, and give 0.72 eV to phonons, so the emission peaks at 1.74 eV. Of that relaxation, 0.31 eV is the correction for the cell's size, mostly for the ions' polarisation beyond it. The motion and its forces are only those within the cell. By the forces that set off that motion, the phonons' mean energy is 79 meV, and so the Huang–Rhys factor is 9.1. That makes the band 0.56 eV wide at half its height in the cold, and 0.59 eV at 300 K. The two states' parabolas cross 1.1 eV up, which is the classical barrier to capture without light. Any error in HSE06's gap passes into these energies. Stiff modes rule the phonons' mean energy, so the Huang–Rhys factor is a lower bound. This isn't the light of a transition within V's own d or f shells, which wasn't calculated. In our one test, HSE06 put the emission of C in GaN 0.6 eV too low.", "Where V has a partly filled d or f shell, its levels are less sure, since its starting structures and spins are r²SCAN's, and a hybrid too can misplace such a shell. At a charge of +5 the correction for the cell's size is 3.0 eV. It takes the charge as a point, and hasn't been tested here at so high a charge, so what rests on that state is less sure than usual.", "The charge +4 is stable by only 0.07 eV, which is within this method's error, so it may not be stable at all. In such a compound of V, HSE06's gap may be too wide as well as too narrow, and the levels' depths err with it."]}, "run_times": {"this_property": ["Our DFT code, r²SCAN single point (12 atoms, 4×4×4 k-mesh): 4 s on 4 vCPUs (Intel Xeon).", "Our DFT code, HSE06 single point (12 atoms, 32 k-points): 7 s on 16 vCPUs (AMD EPYC).", "Our DFT code, r²SCAN single point with band energies (12 atoms, 5×5×5 k-mesh, bands at 4 k-points): 4 s on 4 vCPUs (Intel Xeon).", "Our DFT code, r²SCAN DFPT Γ-point phonons, permittivity and Born charges with their ground state (12 atoms, 4×4×4 k-mesh, further k-points of its own for the field's response): 4 s on one H100 GPU.", "pydefect, finite-size charge corrections, 54 runs: 2 to 11 s each on 4 vCPUs, summing to 2.5 min.", "Its runs, timed or not, include those on the perfect crystal, and the semilocal search for the defect's structures."]}}